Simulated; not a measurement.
{"formula": "LaPtAuCd2", "space_group": "I4mm", "property": "optical response and colour of a metal", "method": {"name": "r²SCAN", "program": "dft", "known_error": "In our tests on 21 metals, its reflectance near 633 nm missed the measured one by 4 percentage points in the median, but by 19 to 28 in copper, TiN and AuAl₂, and in an earlier test by 38 in VN."}, "notes": ["The spectrum is that of independent particles, without local fields or spin–orbit coupling. The free electrons' damping isn't calculated, but taken as 0.1 eV. The transitions between bands are smeared by 0.1 eV, and their lifetimes, which would smooth peaks and dips, are left out.", "A reflectance is a flat surface's at normal incidence, and the colour is that of its mirror reflection in daylight. They and ε are means over polarisations. The film is free-standing and has that mean ε, and the sunlight is AM1.5G. The sphere is far smaller than the wavelength, and a value for a range is a mean over photon energy. The dip is the lowest clear local minimum from 390 to 750 nm, and its place is only rough.", "r²SCAN puts the filled d bands of Au too high, so any transitions from them begin too low, in a true metal by some tenths of an eV. r²SCAN misplaces the f levels of La, so the transitions from or to them are unreliable.", "The lowest plasmon is taken as the first energy at which ε₁ rises through zero with an ε₂ under 2, or under 5 if that zero is sharp. The strongest peak of energy loss can lie far higher. Over 8 eV ε₁ often grazes zero, so the plasmon can be many eV wide, and another zero could have counted. Its energy hasn't been tested against measurement."], "values": {"unscreened_plasma_energy_of_free_electrons_eV": 4.8, "least_unscreened_plasma_energy_over_polarisations_eV": 4.57, "polarisation_of_plasmon_and_onset": "none, as they are those of the mean ε", "lowest_plasmon_eV": 9.96, "interband_onset_eV": null, "reflectance_percent": {"450 nm": 39, "550 nm": 55, "633 nm": 52, "650 nm": 55}, "permittivity_at_633_nm": {"ε1": -3.8, "ε2": 9.8}, "dip_in_reflectance": {"wavelength_nm": 460, "reflectance_percent": 38}, "interband_ε2": {"0.5 eV": 86, "0.75 eV": 52, "1 eV": 42, "1.25 eV": 20, "1.5 eV": 16, "2 eV": 10, "3 eV": 11, "5 eV": 6.5}, "plasmonic_quality_−ε1/ε2_at_633_nm": 0.39, "colour_CIELAB": {"L*": 77, "a*": -4, "b*": 13, "C*": 13}, "sunlight_absorbed_by_an_opaque_piece_percent": 35, "daylight_through_a_10_nm_film_percent": 39, "width_of_hyperbolic_range_eV": 0.0, "absorption_of_a_small_sphere_in_water_um2_per_um3": {"400 to 700 nm": 25, "700 to 1350 nm": 4.7}, "mean_interband_ε2_from_800_to_2500_nm": 39}, "structure": {"cell": {"a": 4.146, "c": 13.224}, "sites": [["La", "2a", 0, 0, 0], ["Pt", "2a", 0, 0, 0.4111], ["Au", "2a", 0, 0, 0.6152], ["Cd", "4b", 0, 0.5, 0.2645]], "relaxed_in": "r²SCAN", "starting_structure": "a calculated one from the Open Quantum Materials Database"}, "ground_state": {"method": "r²SCAN", "program": "dft", "energy_above_hull_meV_per_atom": 3, "magnetic_order": "none"}, "notes_on_the_results": {"notes": ["The free electrons' plasma energy is 4.80 eV (4.9 across c and 4.6 along c). The mean ε₁ first rises through zero at 2.61 eV, but with an ε₂ of 8.1 that is too damped to count as a plasmon. The lowest zero that is sharp, or has little loss, is the plasmon at 9.96 eV.", "Up to 8 eV, the mean ε₂ of the transitions between bands has local peaks of 12 at 2.1 eV and 12 at 3.1 eV. It is already over 1 at 0.3 eV, the lowest energy that is looked at, so no onset is given. A clear window, in which it stays under 1 just above the plasmon, is looked for only where the plasmon lies under 5 eV.", "At 633 nm, depending on the polarisation, it reflects 50% across c and 55% along c, a contrast of 5 points.", "Between 0.5 and 5 eV, a small sphere of it in water absorbs with its most prominent peak at 2.48 eV, where its cross-section for each volume is 33 μm² per μm³ and ε is −2.9 + 7.3i for the polarisation that absorbs most. By 5 eV that cross-section has risen further, to 76. The sphere's plasmon needs ε₁ near −3.5 and a small ε₂.", "From 3.04 eV to 3.29 eV, ε₁ is negative for one polarisation and positive for another, and that is the widest of several such stretches. But to count as hyperbolic it has to be larger in size than ε₂ in both, and no such range is 0.05 eV wide. Within that stretch it comes nearest at 3.10 eV, where ε is −0.94 + 12i across c and 0.77 + 11i along c."]}, "run_times": {"this_property": ["r²SCAN single point with independent-particle optics (5 atoms, 512 k-points, 97 bands, k·p interpolation between the k-points): 37 s on 4 vCPUs (AMD EPYC)."]}}